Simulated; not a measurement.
{"formula": "TiCu5Ga2", "space_group": "P4/mmm", "property": "Bader charges", "method": {"name": "r²SCAN, with Bader's analysis of the density", "program": "our DFT code", "known_error": "In our tests on over 100 crystals, our DFT code's and VASP's mean charges of an element differed by 0.01 e in the median, and by about 0.3 e at most, in perchlorates, where our DFT code's match a calculation with all the electrons."}, "notes": ["Sites are numbered by element in the order of the structure's list, and are given only where an element's atoms differ by 0.05 e or more.", "A Bader charge is not an oxidation state: in a salt it's usually smaller, and in an alloy it also counts how the atoms share the space.", "Our own script averages the atoms' charges, and gives any maximum of the density on a bond between two like atoms of a non-metal or metalloid to those atoms.", "Electrons between the atoms, as in an electride, count as an atom's unless the density has a maximum there."], "values": {"mean_charges_e": {"Ti": 1.34, "Cu": -0.26, "Ga": -0.02}, "charges_of_unlike_sites_e": {"Cu1": 0.05, "Cu2": -0.34}, "mean_basin_volumes_Å3": {"Ti": 10.0, "Cu": 12.9, "Ga": 14.0}}, "structure": {"cell": {"a": 4.202, "c": 5.798}, "sites": [["Ti", "1a", 0, 0, 0], ["Cu", "1d", 0.5, 0.5, 0.5], ["Cu", "4i", 0, 0.5, 0.258], ["Ga", "1b", 0, 0, 0.5], ["Ga", "1c", 0.5, 0.5, 0]], "relaxed_in": "r²SCAN", "starting_structure": "a calculated one from the Open Quantum Materials Database"}, "ground_state": {"method": "r²SCAN", "program": "our DFT code", "energy_above_hull_meV_per_atom": 54, "magnetic_order": "none"}, "run_times": {"this_property": ["Our DFT code, r²SCAN single point with Bader charges (8 atoms, 864 k-points): 47 s on 4 vCPUs (Intel Xeon)."]}}